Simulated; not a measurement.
{"formula": "K5PaO5", "space_group": "C2/m", "property": "relaxed structure and formation energy", "method": {"name": "r²SCAN", "program": "dft", "known_error": "On compounds of Pa to Cm in our tests, with or without rVV10, it missed over 50 measured formation enthalpies by 0.07 to 0.08 eV per atom and 147 volumes by 2.2% on average. Its competing phases and elements may have used any of our builds. Put on one zero, their energies agreed within 0.13 meV per atom in nine of ten, but about one magnetic run in fifty ended in another state."}, "notes": ["A learned potential took the relaxation's first steps, and DFT finished it. No distortion of lower symmetry was looked for, except any that an order of spins or orbitals brings, so the crystal may be unstable against one.", "The values with spin–orbit coupling rest on a further run, with no atom moved. All the others leave it out. With Pa to Cm we haven't tested the coupling's effect on the formation energy against measurement, and it can differ much between functionals and between programs.", "The hull is built from a list of measured and predicted phases of these elements, in the same method. Most of those were relaxed by a learned potential and then loosely by DFT, which in a few left the potential's cell as it was.", "In our tests the cohesive energies of Th to Cm missed by up to 1 eV per atom.", "A label such as K1 counts that element's sites, in the structure's order.", "The formation energy is relative to bcc K, tetragonal Pa and O₂ molecules.", "Our list of phases has no other structure of this formula, so none was compared.", "Few compounds of Pa have been made, so a missing competing phase is likelier than usual.", "Protactinium has no stable isotope, so this crystal is radioactive.", "Where empty 5f levels set the gap, that in r²SCAN can be far narrower than a hybrid functional's, and we haven't tested it against measurement.", "With spin–orbit coupling a gap in r²SCAN is usually too narrow, so it needn't be nearer the real one than the gap without."], "values": {"formation_energy_eV_per_atom": -2.278, "energy_above_hull_meV_per_atom": 0, "cohesive_energy_eV_per_atom": 4.54, "band_gap_eV": 2.59, "gap_is_direct": false, "least_direct_gap_eV": 2.62, "density_g_per_cm3": 3.95, "volume_Å3_per_atom": 19.38, "magnetic_order": "none", "formation_energy_with_spin_orbit_eV_per_atom": -2.287, "band_gap_with_spin_orbit_eV": 2.35, "least_direct_gap_with_spin_orbit_eV": 2.36, "dimensions_of_bonding": 3, "is_polar": false, "nearest_neighbours_Å": {"Pa–O": 2.13, "K–O": 2.58}, "neighbours": {"K1": "4 O (2 at 2.59 and 2 at 2.66 Å) [KO₄ square, angles 71 to 109°]", "K2": "5 O at 2.60 to 3.00 Å [distorted KO₅ square pyramid]", "K3": "5 O at 2.58 to 2.80 Å", "Pa": "6 O (2 at 2.13, 2 at 2.16 and 2 at 2.49 Å) [PaO₆ octahedron, uneven bonds]", "O1": "2 Pa at 2.49 Å (180° apart) and 4 K (2 at 2.75 and 2 at 2.77 Å)", "O2 and O3": "1 Pa at 2.13 to 2.16 Å and 5 K at 2.58 to 3.00 Å"}, "shortest_distances_of_other_pairs_Å": {"K–K": 3.35, "K–Pa": 3.66}, "lowest_mixture_of_other_formulas": [{"formula": "K3PaO4", "space_group": "P2/c", "share_of_atoms": 0.727, "formation_energy_eV_per_atom": -2.691, "structure_is_by_analogy": true}, {"formula": "K2O", "space_group": "Fm-3m", "share_of_atoms": 0.273, "formation_energy_eV_per_atom": -1.167, "structure_is_from": "the Materials Project"}], "energy_above_that_mixture_meV_per_atom": -3}, "structure": {"cell": {"a": 12.386, "b": 4.984, "c": 7.322, "beta": 109.4}, "sites": [["K", "2a", 0, 0, 0], ["K", "4i", 0.3022, 0, 0.1842], ["K", "4i", 0.3232, 0, 0.6537], ["Pa", "2c", 0, 0, 0.5], ["O", "2d", 0, 0.5, 0.5], ["O", "4i", 0.1265, 0, 0.361], ["O", "4i", 0.133, 0, 0.7802]], "relaxed_in": "r²SCAN", "before_relaxation": {"source": "a calculated one from the Alexandria database", "space_group": "C2/m", "cell": {"a": 12.5, "b": 5.048, "c": 7.416, "beta": 109}, "sites": [["K", "2a", 0, 0, 0], ["K", "4i", 0.3065, 0, 0.1843], ["K", "4i", 0.3228, 0, 0.6498], ["Pa", "2c", 0, 0, 0.5], ["O", "2d", 0, 0.5, 0.5], ["O", "4i", 0.1251, 0, 0.3594], ["O", "4i", 0.1319, 0, 0.7759]]}}, "notes_on_the_results": {"notes": ["Through its 6 O, Pa shares corners with 2 Pa (Pa–O–Pa 180°). That count leaves out K.", "The relaxed crystal is itself among the listed phases, one from Alexandria.", "No moments survive from a start with parallel spins.", "The band gap is indirect, from the zone-boundary point k = (1, 0, 0) to Γ. The least direct gap lies at Γ. Here k is in the reciprocal axes of the conventional cell."]}, "run_times": {"relaxation_and_ground_state": ["The learned potential PET-MAD, first guess at the structure, which DFT may not use (11 atoms): 20 s on 4 vCPUs (AMD EPYC).", "r²SCAN single point, 3 runs (11 atoms): from 11 s (36 k-points) to 41 s (200 k-points) on 4 vCPUs (Intel Xeon), summing to 76 s.", "r²SCAN relaxation (11 atoms, 45 k-points, 5 steps): 18 s on 4 vCPUs (Intel Xeon).", "r²SCAN single point with band energies (11 atoms, 48 k-points, bands at 88 k-points): 9 s on 16 vCPUs (Intel Xeon).", "r²SCAN single point with band energies (11 atoms, 48 k-points, bands at 10 k-points): 14 s on 4 vCPUs (Intel Xeon).", "r²SCAN+SOC single point with band energies, 2 runs (11 atoms, 36 k-points): 7 s (with a search for the band edges over many further k-points) and 15 s (bands at 11 k-points) on 16 vCPUs.", "Together these used 17 vCPU-minutes."]}}